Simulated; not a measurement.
{"material": "amorphous SiO₂/largely crystalline HfO₂ with an oxide layer of 75% Ta and 25% Pm", "family": "dipole layers between amorphous silica and largely crystalline hafnia", "design": {"dopant": "Pm", "codopant": "Ta", "share": 75}, "added_cations_1e14_per_cm2": {"Pm": 1.81, "Ta": 5.44}, "method": "Learned potentials made this structure. NEP89 quenched the two films, and PET-MAD relaxed them, and then, with every mass set to 25 u, melted the middle of the stack at 5000 K, held it at 3200 K for 4.5 ps, cooled it to 1400 K in 9 ps and then to 100 K, and relaxed it. r²SCAN in our DFT code at 500 eV (PAW, Γ point, dipole correction) then relaxed it for up to 12 steps, towards 0.12 eV/Å. Atoms tagged 0 stayed where the potentials put them, and those tagged 2 moved as one body. The undoped stacks' and crystalline oxides' values were calculated beforehand in our DFT code, with the same PAW files. A threshold shift is the vacuum step of a blank, which is the same stack with a layer of HfO₂, less this stack's. The learned potential is poor for open 4f shells, so it melted La in place of Pm, and only the DFT relaxation tells the two apart. There Pm is trivalent, with its 4f electrons held in the core, so their levels are left out of the gap.", "check_against_measurements": "This method missed its check: for six elements, differences between mean shifts were 0.32 V off, where 0.25 was allowed and predicting no change gives 0.44. That supports a large change's direction, and not its size. The other quantities are unchecked. No measured shift was compared for Pm.", "limits": "There is no silicon channel, gate metal or fixed charge, and the layer was put at the interface by hand. The potentials have no explicit long-range electrostatics. PET-MAD's energies favour large dipoles more than r²SCAN's do, so it probably exaggerates differences between layers. The slab's free faces can set its gap. The melt's height is fixed by an assumed volume for each oxide, which the added thickness mostly repeats.", "note": "This is one small glass. Its step scatters from glass to glass by 0.6 to 1.2 V, depending on the layer, so only the mean of many is a prediction. A state's shares are as our DFT code divides it among the atoms, and another division would give other shares.", "caution": "Some of these results are doubtful; see the notes after them.", "zero_of_the_shifts": "The blank only adds HfO₂ to HfO₂, which should shift nothing, yet its vacuum step lies 0.26 ± 0.05 V from that of the stack with no layer, for an unknown cause. So the zero of these shifts is unsure by about that much, and those from the blank were mostly more negative than the measured ones. This layer's mean shift is negative from the blank and positive from the stack with no layer, so the calculation doesn't show which way it moves a threshold.", "threshold_shift_of_all_cells_V": {"mean": -0.23, "standard_error": 0.068, "cells": 128, "mean_from_the_stack_with_no_layer": 0.035}, "r2SCAN": {"vacuum_step_hafnia_less_silica_eV": -1.929, "slab_gap_eV": 3.673, "highest_filled_state_shares": {"Si": 0.0, "O": 0.94, "Hf": 0.05, "Pm": 0.0, "Ta": 0.0}, "lowest_empty_state_shares": {"Si": 0.0, "O": 0.36, "Hf": 0.06, "Pm": 0.02, "Ta": 0.56}, "threshold_shift_V": 0.012, "largest_force_left_eV_per_angstrom": 0.065, "dopants": {"Pm": {"effective_coordination_number": 5.35, "oxygen_bond_angstrom": 2.371, "share_of_its_oxygens_on_Si": 0.08, "share_of_its_oxygens_on_Hf": 0.92}, "Ta": {"effective_coordination_number": 5.18, "oxygen_bond_angstrom": 1.948, "share_of_its_oxygens_on_Si": 0.34, "share_of_its_oxygens_on_Hf": 0.59}}, "Si_O_Si_bridges": 41, "oxygens_on_one_Si": 14, "O_O_bonds": 0}, "structure_from_the_learned_potentials": {"cell_angstrom": [10.5, 10.5, 30.0], "elements": "Si Si O O Si O Si O O O O O Si O O O Si O O O O Si O O Si O O O O O Si O O O O O O Si O O Si O O O Si O O O O O O Si O Si O O O Si O Si Si O Si Si Si Si Si O Si O Si O O O O Hf O Hf O O Hf O O Hf Hf Hf O Hf Hf O Hf O O O O O O O O Hf Hf O O O Hf Hf O Hf O O O O O Hf O O Hf Hf O O O Hf O O O O O Hf O O O Hf Hf O O O O Hf Hf Hf O O O O O O Pm Pm O O O O O Ta O Ta O O Ta Ta O O O Ta Ta O O O O O", "tags": "11101100101010010100111100111001100011101110011100100000011110100000011022212222111112112111122221212221221222112112221111211121112221221121212111111111111111111111111111", "positions_angstrom": [[8.628, 8.423, 11.65], [0.286, 4.455, 11.687], [9.16, 7.717, 10.274], [8.092, 8.083, 7.956], [0.126, 2.449, 9.225], [7.071, 8.616, 11.967], [3.524, 4.917, 7.981], [3.116, 3.634, 7.037], [9.22, 7.662, 13.019], [4.098, 6.416, 5.49], [3.628, 3.154, 11.497], [0.769, 2.7, 6.06], [0.508, 0.793, 19.749], [2.774, 8.664, 6.459], [2.64, 6.227, 7.622], [7.538, 1.327, 9.939], [5.498, 5.743, 6.122], [0.25, 3.455, 10.449], [1.29, 6.825, 5.534], [4.812, 10.078, 6.054], [2.489, 9.159, 10.895], [3.254, 4.719, 11.109], [9.479, 5.38, 11.412], [8.628, 1.75, 12.166], [6.309, 0.128, 6.248], [5.06, 5.32, 7.628], [3.192, 9.541, 16.01], [1.765, 5.126, 11.676], [3.237, 4.641, 9.509], [6.863, 2.955, 7.691], [2.055, 2.389, 7.016], [5.199, 2.269, 9.43], [1.646, 7.843, 13.007], [10.346, 6.828, 7.875], [1.585, 2.335, 8.575], [8.13, 5.674, 8.969], [9.464, 9.79, 11.712], [7.404, 2.252, 11.274], [5.96, 2.107, 11.96], [6.619, 6.899, 6.066], [0.422, 2.274, 13.784], [0.505, 1.207, 12.569], [4.901, 8.436, 10.291], [3.594, 10.123, 8.489], [2.75, 7.057, 6.228], [7.602, 3.728, 10.7], [4.277, 5.849, 11.607], [4.162, 0.494, 10.924], [6.418, 1.572, 5.488], [9.166, 7.465, 5.634], [10.194, 1.074, 9.97], [3.431, 10.082, 6.882], [10.021, 4.987, 6.123], [7.791, 7.989, 6.348], [2.642, 0.963, 6.518], [6.151, 4.342, 5.514], [6.517, 0.387, 7.833], [2.744, 8.986, 12.499], [3.35, 6.506, 15.767], [9.832, 0.822, 11.538], [4.663, 2.02, 10.954], [9.66, 3.036, 8.044], [8.044, 5.254, 10.576], [9.029, 7.041, 8.795], [10.364, 6.546, 6.264], [6.956, 3.012, 6.058], [6.589, 1.735, 8.718], [8.534, 3.008, 5.661], [9.867, 3.431, 6.469], [0.158, 3.75, 13.145], [3.831, 9.643, 10.05], [7.341, 9.453, 5.795], [5.996, 7.427, 24.505], [8.388, 9.176, 22.498], [3.188, 0.426, 24.453], [7.961, 5.674, 20.489], [5.667, 2.177, 22.694], [9.805, 0.423, 22.984], [5.995, 0.427, 24.506], [3.138, 9.178, 22.496], [5.504, 5.981, 15.526], [9.206, 7.733, 16.676], [9.504, 3.903, 20.802], [3.256, 2.352, 20.022], [0.25, 3.94, 19.029], [7.139, 9.176, 24.083], [9.021, 5.68, 18.706], [8.041, 2.356, 20.436], [4.554, 7.427, 22.979], [1.849, 7.628, 20.448], [3.197, 9.087, 20.444], [9.785, 1.991, 14.916], [4.854, 1.184, 14.774], [5.667, 5.676, 22.693], [3.138, 2.178, 22.496], [0.746, 0.423, 24.509], [3.138, 5.68, 22.497], [1.131, 5.325, 20.166], [8.436, 3.928, 24.458], [0.393, 7.102, 19.255], [1.891, 5.674, 24.084], [5.995, 3.928, 24.507], [0.416, 9.175, 22.696], [4.31, 0.444, 20.73], [7.14, 5.676, 24.084], [1.891, 2.174, 24.084], [7.045, 7.383, 20.453], [7.14, 2.176, 24.084], [0.746, 3.925, 24.512], [3.186, 3.926, 24.452], [7.114, 0.51, 20.345], [1.087, 2.298, 20.057], [8.388, 2.178, 22.499], [5.624, 0.078, 19.01], [5.922, 0.389, 17.052], [3.188, 7.427, 24.455], [9.803, 7.424, 22.984], [4.554, 3.928, 22.98], [4.004, 3.991, 20.783], [10.034, 3.808, 16.842], [8.993, 2.439, 18.645], [3.116, 5.827, 20.338], [0.416, 5.674, 22.697], [1.538, 8.265, 17.715], [5.865, 6.68, 13.786], [7.094, 9.195, 18.551], [0.415, 2.175, 22.699], [5.182, 2.232, 16.6], [4.315, 7.381, 20.92], [0.694, 5.738, 17.683], [0.747, 7.424, 24.508], [1.892, 9.173, 24.083], [9.803, 3.924, 22.985], [5.404, 7.633, 16.69], [8.437, 7.427, 24.458], [8.437, 0.425, 24.456], [9.696, 0.524, 20.704], [8.195, 9.001, 20.258], [4.555, 0.428, 22.981], [10.474, 9.482, 17.157], [5.666, 9.177, 22.693], [6.918, 3.958, 20.326], [8.388, 5.678, 22.499], [4.821, 2.033, 18.695], [4.752, 4.154, 16.003], [0.433, 0.692, 18.109], [7.077, 9.142, 16.235], [2.301, 4.275, 16.327], [8.829, 0.178, 16.64], [1.849, 2.232, 14.556], [7.542, 5.644, 16.118], [0.065, 6.038, 15.1], [3.184, 1.862, 16.587], [9.313, 5.827, 16.704], [3.442, 6.463, 18.446], [5.517, 7.353, 11.884], [2.566, 10.312, 13.398], [0.319, 9.172, 15.131], [3.123, 0.671, 15.028], [3.443, 7.862, 17.134], [7.265, 2.656, 16.313], [6.921, 6.167, 11.233], [4.151, 9.172, 18.644], [0.199, 7.646, 14.124], [8.948, 2.112, 16.651], [9.778, 8.852, 18.952], [9.556, 7.285, 20.861], [4.198, 8.411, 12.84], [2.351, 3.634, 18.532], [1.767, 10.426, 20.192]]}, "structure_after_r2SCAN": {"cell_angstrom": [10.5, 10.5, 30.0], "elements": "Si Si O O Si O Si O O O O O Si O O O Si O O O O Si O O Si O O O O O Si O O O O O O Si O O Si O O O Si O O O O O O Si O Si O O O Si O Si Si O Si Si Si Si Si O Si O Si O O O O Hf O Hf O O Hf O O Hf Hf Hf O Hf Hf O Hf O O O O O O O O Hf Hf O O O Hf Hf O Hf O O O O O Hf O O Hf Hf O O O Hf O O O O O Hf O O O Hf Hf O O O O Hf Hf Hf O O O O O O Pm Pm O O O O O Ta O Ta O O Ta Ta O O O Ta Ta O O O O O", "tags": "11101100101010010100111100111001100011101110011100100000011110100000011022212222111112112111122221212221221222112112221111211121112221221121212111111111111111111111111111", "positions_angstrom": [[8.673, 8.464, 11.624], [0.313, 4.526, 11.635], [9.202, 7.752, 10.254], [8.092, 8.083, 7.956], [0.132, 2.472, 9.218], [7.103, 8.676, 11.85], [3.524, 4.917, 7.981], [3.116, 3.634, 7.037], [9.197, 7.738, 13.049], [4.098, 6.416, 5.49], [3.678, 3.175, 11.516], [0.769, 2.7, 6.06], [0.715, 0.946, 19.524], [2.774, 8.664, 6.459], [2.64, 6.227, 7.622], [7.573, 1.365, 9.918], [5.498, 5.743, 6.122], [0.25, 3.512, 10.412], [1.29, 6.825, 5.534], [4.812, 10.078, 6.054], [2.496, 9.146, 10.866], [3.296, 4.728, 11.096], [9.515, 5.459, 11.377], [8.655, 1.706, 12.169], [6.309, 0.128, 6.248], [5.06, 5.32, 7.628], [3.336, 9.654, 15.856], [1.811, 5.148, 11.652], [3.248, 4.62, 9.503], [6.863, 2.955, 7.691], [2.055, 2.389, 7.016], [5.209, 2.273, 9.433], [1.588, 7.942, 13.034], [10.346, 6.828, 7.875], [1.585, 2.335, 8.575], [8.13, 5.674, 8.969], [9.561, 9.8, 11.722], [7.447, 2.247, 11.277], [5.997, 2.084, 11.942], [6.619, 6.899, 6.066], [0.542, 2.364, 13.678], [0.603, 1.292, 12.473], [4.914, 8.46, 10.243], [3.594, 10.123, 8.489], [2.75, 7.057, 6.228], [7.663, 3.745, 10.784], [4.326, 5.86, 11.566], [4.166, 0.503, 10.916], [6.418, 1.572, 5.488], [9.166, 7.465, 5.634], [10.204, 1.096, 9.953], [3.431, 10.082, 6.882], [10.021, 4.987, 6.123], [7.791, 7.989, 6.348], [2.642, 0.963, 6.518], [6.151, 4.342, 5.514], [6.517, 0.387, 7.833], [2.742, 8.988, 12.474], [3.522, 6.561, 15.626], [9.888, 0.837, 11.522], [4.686, 2.022, 10.958], [9.66, 3.036, 8.044], [8.072, 5.267, 10.575], [9.029, 7.041, 8.795], [10.364, 6.546, 6.264], [6.956, 3.012, 6.058], [6.589, 1.735, 8.718], [8.534, 3.008, 5.661], [9.867, 3.431, 6.469], [0.142, 3.81, 13.079], [3.828, 9.66, 10.038], [7.341, 9.453, 5.795], [6.223, 7.59, 24.294], [8.616, 9.339, 22.287], [3.416, 0.589, 24.242], [8.218, 5.802, 20.274], [5.894, 2.34, 22.483], [10.032, 0.586, 22.772], [6.223, 0.59, 24.294], [3.366, 9.341, 22.285], [5.682, 6.05, 15.395], [9.54, 7.824, 16.172], [9.732, 4.061, 20.598], [3.51, 2.537, 19.754], [0.501, 4.07, 18.826], [7.367, 9.339, 23.872], [9.265, 5.853, 18.475], [8.24, 2.5, 20.247], [4.781, 7.59, 22.767], [2.06, 7.747, 20.264], [3.388, 9.23, 20.231], [9.964, 1.999, 14.834], [4.94, 1.31, 14.547], [5.894, 5.839, 22.482], [3.365, 2.341, 22.285], [0.974, 0.586, 24.298], [3.365, 5.843, 22.285], [1.364, 5.454, 19.944], [8.664, 4.091, 24.246], [0.626, 7.233, 19.025], [2.119, 5.837, 23.872], [6.223, 4.091, 24.296], [0.644, 9.338, 22.484], [4.482, 0.601, 20.493], [7.368, 5.839, 23.872], [2.119, 2.337, 23.872], [7.293, 7.502, 20.306], [7.368, 2.339, 23.873], [0.973, 4.088, 24.3], [3.414, 4.09, 24.24], [7.318, 0.671, 20.098], [1.344, 2.416, 19.865], [8.615, 2.341, 22.288], [5.803, 0.211, 18.782], [6.104, 0.432, 16.807], [3.415, 7.59, 24.243], [10.031, 7.587, 22.772], [4.782, 4.091, 22.768], [4.24, 4.15, 20.56], [10.229, 3.902, 16.635], [9.218, 2.601, 18.485], [3.341, 5.995, 20.143], [0.643, 5.838, 22.486], [1.723, 8.377, 17.535], [5.998, 6.732, 13.672], [7.213, 9.253, 18.43], [0.643, 2.338, 22.487], [5.364, 2.291, 16.346], [4.538, 7.554, 20.712], [0.932, 5.832, 17.46], [0.975, 7.587, 24.297], [2.12, 9.336, 23.871], [10.031, 4.087, 22.773], [5.576, 7.751, 16.49], [8.664, 7.59, 24.247], [8.664, 0.588, 24.245], [9.907, 0.678, 20.481], [8.414, 9.118, 20.064], [4.783, 0.591, 22.769], [10.728, 9.653, 16.942], [5.894, 9.34, 22.482], [7.146, 4.115, 20.133], [8.615, 5.842, 22.287], [5.064, 2.176, 18.452], [4.894, 4.224, 15.812], [0.606, 0.895, 17.876], [7.351, 9.123, 16.248], [2.525, 4.381, 16.113], [8.956, 0.255, 16.582], [1.995, 2.412, 14.405], [7.733, 5.77, 15.997], [0.267, 6.023, 14.898], [3.348, 1.96, 16.434], [9.562, 5.816, 16.463], [3.654, 6.616, 18.27], [5.549, 7.393, 11.802], [2.646, 10.384, 13.281], [0.494, 9.499, 14.954], [3.223, 0.79, 14.862], [3.638, 7.986, 16.923], [7.448, 2.735, 16.19], [6.942, 6.2, 11.177], [4.332, 9.307, 18.429], [0.152, 7.806, 14.193], [9.122, 2.161, 16.541], [9.88, 8.9, 18.621], [9.801, 7.464, 20.647], [4.19, 8.377, 12.803], [2.569, 3.761, 18.293], [1.887, 10.452, 19.899]]}, "notes_on_the_results": {"known_limit": "Where our DFT code holds a lanthanide's 4f shell in the core, it uses pslibrary's PAW files with an added f projector. That projector was set by agreement with VASP, so a repeat in VASP isn't wholly independent. "}, "run_times": ["melt and quench of 2 cells with the learned potential PET-MAD, 64 runs (170 atoms): 2,063 to 6,745 s each on 4 vCPUs (AMD EPYC, Intel Xeon).", "r²SCAN relaxation in our DFT code, 128 runs (170 atoms): 132 to 729 s each on 16 vCPUs (AMD EPYC, Intel Xeon).", "HSE06 single point in our DFT code, 4 runs (170 atoms): 686 to 1,830 s each on 16 vCPUs (AMD EPYC, Intel Xeon)."]}